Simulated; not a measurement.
{"formula": "CaO", "space_group": "Fm-3m", "property": "point defect", "of": {"defect": "Cl on O's site"}, "method": {"name": "HSE06 supercell at one k-point, with the atoms held where r²SCAN left them after a search in PBEsol, and corrected for its size", "program": "VASP 6.6.1, with our DFT code for the band gap and the permittivities, and pydefect 0.10.1 for the correction", "known_error": "Twenty donors' levels were 0.13 eV from measured ones on average, but the eight deeper than 0.1 eV were 0.3 off and the worst 1.2."}, "notes": ["Charges from +1 to −1 were calculated, in a supercell of 54 atoms whose images lie 10.2 Å apart. There, at one mean-value k-point, away from Γ, VASP relaxed seven defect structures with PBEsol, and then, with r²SCAN, the best at each charge that the defect held. A relaxation stops, often at its first step in the second functional, once it is predicted to gain under 4 meV more in the first or 8 meV in the second, and that gain is counted. One that runs out of steps may have up to 50 meV left. The size correction (after Kumagai and Oba) uses a static permittivity of 14.0.", "A DX centre isn't ruled out, since the search has missed that deep state of charge −1 in other such donors. Only the nearest neighbours are listed, so longer bonds may be left out.", "The remaining notes are on the crystal's structure and ground state.", "The gap in r²SCAN is typically 20 to 30% too narrow, by our tests."], "caution": "Some of these results are doubtful; see the notes after them.", "values": {"host_band_gap_eV": 5.31, "stable_charges": [1, 0], "further_charges_may_be_stable": true, "transition_levels": [{"charges": "+1/0", "above_valence_band_eV": 5.27, "below_conduction_band_eV": 0.04, "kind": "shallow donor"}]}, "structure": {"cell": {"a": 4.795}, "sites": [["Ca", "4a", 0, 0, 0], ["O", "4b", 0.5, 0.5, 0.5]], "relaxed_in": "r²SCAN", "starting_structure": "a measured one from the Crystallography Open Database"}, "ground_state": {"method": "r²SCAN", "program": "our DFT code", "energy_above_hull_meV_per_atom": 0, "magnetic_order": "none"}, "notes_on_the_results": {"notes": ["VASP then ran HSE06 on two of the defect's structures and on the perfect cell, with the atoms held. Those are the states that were stable in r²SCAN or might become so, and the hybrid hasn't tested any other charge. The valence-band top is the perfect cell's highest level, moved by r²SCAN's step from its k-point to the true top, and the gap of 5.3 eV is HSE06's by our DFT code.", "As the Fermi level rises through the gap, the defect's charge goes from +1 to 0. (+1/0) is shallow: no deeper state of its electron was found, and a hydrogen-like model with a calculated band mass of 0.56 free-electron masses binds it by roughly 0.039 eV. No negative state was found to be stable in the gap.", "Counting from the valence-band top, the study from r²SCAN's energies, in the same gap, has (+1/0) shallow, about 0.039 eV from the conduction-band bottom by a hydrogen-like model.", "At a charge of +1, it has 6 Ca at 2.60 Å, where O had 6 Ca at 2.40 Å.", "In HSE06 some of the charge is in a band at a charge of 0, so that state is left out.", "These further numbers aren't settled. A state at a charge of 0 isn't counted, since some of the charge is in a band. If it is counted, then by HSE06's own states, at +1 and 0, (+1/0) lies 0.02 eV inside the conduction band. The energy of so spread an electron depends on the cell. At its one k-point, the perfect crystal's lowest empty level lies 0.49 eV above the conduction-band bottom, and the electron gains up to 0.18 eV by exchange with itself.", "A shallow level's depth isn't the hybrid's own, since the model takes its mass and permittivity from the study in r²SCAN. HSE06 often makes so wide a gap too narrow, by a few tenths of an eV or, in the widest, by over 2 eV, so levels may lie further from one edge or both than is given, and one just inside the true gap may be missed."]}, "run_times": {"this_property": ["Our DFT code, r²SCAN single point (2 atoms, 7×7×7 k-mesh): 4 s on 4 vCPUs (Intel Xeon).", "Our DFT code, HSE06 single point (2 atoms, 6×6×6 k-mesh): 2 s on 16 vCPUs (Intel Xeon).", "Our DFT code, r²SCAN single point with band energies (2 atoms, 9×9×9 k-mesh, bands at 4 k-points): 4 s on 4 vCPUs (Intel Xeon).", "Our DFT code, r²SCAN DFPT Γ-point phonons, permittivity and Born charges with their ground state (2 atoms, 7×7×7 k-mesh, 7×7×7 k-mesh for the density and further k-points of its own for the field's response): 7 s on 4 vCPUs (Intel Xeon).", "pydefect, finite-size charge corrections, 7 runs: 2 to 4 s each on 4 vCPUs, summing to 17 s.", "Its runs, timed or not, include those on the perfect crystal, and the semilocal search for the defect's structures."]}}